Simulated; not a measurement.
{"material": "Ir", "structure_type": "fcc", "space_group": "Fm-3m (225)", "method": "Plane-wave PAW DFT, on a perfect, fully ordered crystal. r²SCAN, PBEsol and RPBE each relaxed it at 0 K within its space group, and searched its primitive cell for a lower electronic or magnetic state. Each keeps its own lattice. The main method is r²SCAN, whose lattice and moments any further method takes, with no such search. Spin–orbit coupling is left out unless it's named. The linearised Boltzmann equation was solved with harmonic phonons and their couplings from density-functional perturbation theory. It leaves out thermal expansion, anharmonicity, defects, and scattering by other electrons or by spins. A mean resistivity is that of the mean conductivity. A mean free path is the Fermi surface's ρλ over the resistivity, unless it's weighted by the current.", "lab_check": "This method passed its lab check on elemental metals. At room temperature the main method differed from the measured phonon-limited resistivities of 7 nonmagnetic cubic metals by 8% on average (6 too low), and gave no value for one hexagonal one. In the one magnet, whose scattering by spins it leaves out, it was 55% too low. It differed from less certain values for Ru by 13% on average (all too low).", "conventional_cell_by_method": {"r²SCAN": {"a_A": 3.845}, "PBEsol": {"a_A": 3.8303}, "RPBE": {"a_A": 3.8862}}, "primitive_cell_in_r²SCAN": {"vectors_A": [[0.0, 1.9225, 1.9225], [1.9225, 0.0, 1.9225], [1.9225, 1.9225, 0.0]], "fractional_sites": [["Ir", 0.0, 0.0, 0.0]]}, "by_method": {"r²SCAN": {"resistivity_uohm_cm": {"295 K": 4.66, "373 K": 5.99, "673 K": 11.0}, "at_295_K": {"mean_free_path_nm": 8.01, "current_weighted_mean_free_path_nm": 8.63}, "on_the_0_K_Fermi_surface": {"electron_phonon_coupling": 0.431, "transport_coupling": 0.489, "log_mean_phonon_meV": 17.9, "squared_plasma_energy_eV2": 116.0}}, "PBEsol": {"resistivity_uohm_cm": {"295 K": 4.25, "373 K": 5.48, "673 K": 10.1}, "at_295_K": {"mean_free_path_nm": 8.65, "current_weighted_mean_free_path_nm": 9.3}, "on_the_0_K_Fermi_surface": {"electron_phonon_coupling": 0.398, "transport_coupling": 0.443, "log_mean_phonon_meV": 18.4, "squared_plasma_energy_eV2": 115.0}}, "RPBE": {"resistivity_uohm_cm": {"295 K": 5.01, "373 K": 6.44, "673 K": 11.9}, "at_295_K": {"mean_free_path_nm": 7.53, "current_weighted_mean_free_path_nm": 8.11}, "on_the_0_K_Fermi_surface": {"electron_phonon_coupling": 0.424, "transport_coupling": 0.477, "log_mean_phonon_meV": 17.0, "squared_plasma_energy_eV2": 106.0}}, "r²SCAN with spin–orbit coupling": {"resistivity_uohm_cm": {"295 K": 5.33, "373 K": 6.86, "673 K": 12.7}, "at_295_K": {"mean_free_path_nm": 7.39, "current_weighted_mean_free_path_nm": 7.9}, "on_the_0_K_Fermi_surface": {"electron_phonon_coupling": 0.43, "transport_coupling": 0.488, "log_mean_phonon_meV": 17.9, "squared_plasma_energy_eV2": 102.0}}}, "mean_resistivity_at_295_K": {"range_across_methods_as_percent_of_their_mean": 22.0, "over_copper's_in_the_same_functional": {"r²SCAN": 2.81, "PBEsol": 2.62, "RPBE": 2.69, "r²SCAN with spin–orbit coupling": 3.22}}, "convergence_in_r²SCAN_at_295_K": {"meshes": {"electrons": [24, 24, 24], "phonons": [6, 6, 6], "scattering": [24, 24, 24]}, "compared_with": {"electrons": [36, 36, 36], "phonons": [9, 9, 9], "scattering": [34, 34, 34]}, "largest_change_of_the_resistivity_along_an_axis_percent": -0.1}, "run_times": ["r²SCAN relaxation of the crystal, with a search for lower electronic states, in the DFT code (1 atoms): 20 s on 16 vCPUs (AMD EPYC).", "PBEsol relaxation of the crystal, with a search for lower electronic states, in the DFT code (1 atoms): 9 s on 32 vCPUs (AMD EPYC).", "RPBE relaxation of the crystal, with a search for lower electronic states, in the DFT code (1 atoms): 13 s on 32 vCPUs (AMD EPYC).", "r²SCAN phonons and phonon-limited resistivity, in the DFT code, 3 runs (1 atoms): 140 to 578 s each on 32 vCPUs (AMD EPYC).", "PBEsol phonons and phonon-limited resistivity, in the DFT code, 2 runs (1 atoms): 78 to 94 s each on 32 vCPUs (AMD EPYC).", "RPBE phonons and phonon-limited resistivity, in the DFT code, 2 runs (1 atoms): 72 to 76 s each on 32 vCPUs (AMD EPYC).", "r²SCAN with spin–orbit coupling phonons and phonon-limited resistivity, in the DFT code, 2 runs (1 atoms): 297 to 362 s each on 32 vCPUs (AMD EPYC)."]}